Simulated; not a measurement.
{"formula": "BaRhPt", "space_group": "Imma", "property": "Bader charges", "method": {"name": "r²SCAN, with Bader's analysis of the density", "program": "our DFT code", "known_error": "In our tests on over 100 crystals, our DFT code's and VASP's mean charges of an element differed by 0.01 e in the median, and by about 0.3 e at most, in perchlorates, where our DFT code's match a calculation with all the electrons."}, "notes": ["A Bader charge is not an oxidation state: in a salt it's usually smaller, and in an alloy it also counts how the atoms share the space.", "Our own script averages the atoms' charges, and gives any maximum of the density on a bond between two like atoms of a non-metal or metalloid to those atoms.", "Electrons between the atoms, as in an electride, count as an atom's unless the density has a maximum there.", "The values leave out spin–orbit coupling."], "values": {"mean_charges_e": {"Ba": 1.18, "Rh": -0.43, "Pt": -0.75}, "mean_basin_volumes_Å3": {"Ba": 21.5, "Rh": 19.1, "Pt": 21.3}}, "structure": {"cell": {"a": 5.556, "b": 5.613, "c": 7.935}, "sites": [["Ba", "4e", 0, 0.25, 0.626], ["Rh", "4a", 0, 0, 0], ["Pt", "4c", 0.25, 0.25, 0.25]], "relaxed_in": "r²SCAN", "starting_structure": "a calculated one from the Alexandria database"}, "ground_state": {"method": "r²SCAN", "program": "our DFT code", "energy_above_hull_meV_per_atom": 32, "magnetic_order": "none"}, "run_times": {"this_property": ["Our DFT code, r²SCAN single point with Bader charges (6 atoms, 9×9×9 k-mesh): 39 s on 4 vCPUs (Intel Xeon)."]}}